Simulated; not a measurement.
{"formula": "V5Mo", "space_group": "Cmmm", "property": "plasma frequency and Fermi velocity", "method": {"name": "r²SCAN", "program": "The DFT code and BoltzTraP2 26.3.1", "known_error": "In our tests on 28 metals, its plasma frequencies missed the measured ones by 13% in the median and were mostly too high, most of all in the magnets Fe and FeSn, at 1.7 and 2.6 times the measured."}, "notes": ["BoltzTraP2 interpolated the bands from 4232 irreducible k-points. The sums over the Fermi surface are at 300 K, without spin–orbit coupling. The plasma frequency is Drude's, unscreened. All electrons are taken to have one mean free path λ, which isn't calculated. Correlations that make electrons heavier are left out.", "These are the figures of the magnetic order that is given, and can change much with that order."], "caution": "The crystal's structure or ground state is in some doubt; see the notes after the results.", "structure": {"cell": {"a": 4.25, "b": 12.815, "c": 3.018}, "sites": [["V", "2a", 0, 0, 0], ["V", "4i", 0, 0.3331, 0], ["V", "4j", 0, 0.1714, 0.5], ["Mo", "2c", 0.5, 0, 0.5]], "relaxed_in": "r²SCAN", "starting_structure": "a calculated one from the Alexandria database"}, "values": {"plasma_frequency_eV": 5.41, "rms_fermi_velocity_1e5_m_per_s": 3.42, "resistivity_times_mean_free_path_1e-16_ohm_m2": 6.25, "lowest_plasma_frequency_eV": 4.44, "highest_plasma_frequency_eV": 6.36, "resistivity_times_mean_free_path_along_best_axis_1e-16_ohm_m2": 4.56, "resistivity_times_mean_free_path_along_worst_axis_1e-16_ohm_m2": 8.91}, "ground_state": {"method": "r²SCAN", "program": "dft", "energy_above_hull_meV_per_atom": 12, "magnetic_order": "antiferromagnetic", "kind_of_order_is_decided_in_this_method": false}, "notes_on_the_results": {"notes": ["The plasma frequency is 6.36 eV along c, 5.26 along b and 4.44 along a, with a root mean square of 5.41. On their own k-mesh, these sums have 1.31 states per eV and atom at the Fermi level.", "The resistivity times λ is 4.56 × 10⁻¹⁶ Ω m² along c, 6.74 along b and 8.91 along a, with a harmonic mean of 6.25.", "The remaining notes are on the crystal's structure and ground state.", "Another structure of this formula, one built by analogy with a form of VW₄Mo, in space group P-3m1, lies 9 meV per atom below the crystal.", "The magnetic order is undecided, since the lowest states are too close to rank with confidence. Only some starts reach its moments, and DFT often gives such a metal moments that the real one lacks, so this one's may not be real."]}, "run_times": {"this_property": ["r²SCAN single point with band energies, 18 runs (12 atoms, 540 k-points, spin-polarised): from 32 s (bands at 93 k-points) to 57 s (bands at 560 k-points) on 16 vCPUs (AMD EPYC), summing to 14 min.", "BoltzTraP2, band interpolation and Boltzmann transport, 4 runs (12 atoms, 28 bands): from 9 s (93 irreducible k-points) to 27 s (1,455 irreducible k-points) on 4 vCPUs (AMD EPYC), summing to 59 s.", "BoltzTraP2, band interpolation and Boltzmann transport (12 atoms, 28 bands, 4,232 irreducible k-points): 62 s on 32 vCPUs (Intel Xeon).", "Together these used 4.5 vCPU-hours."]}}